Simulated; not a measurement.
{"formula": "Nb2S9", "space_group": "P-1", "property": "surface energy and band edges", "of": {"face": "(1 -1 0)", "termination": "S, with S at 0.47 Å and 2 S at 0.71 Å beneath it as cut"}, "method": {"name": "r²SCAN+rVV10 on a slab, with HSE06 for the band edges that are marked so", "program": "dft", "known_error": "In our tests on ten faces, ionisation energies were on average 0.4 eV off in HSE06 and 0.8 in r²SCAN, and up to 1.1 and 1.7 too low (MgO), and seven faces' affinities 0.3 and 0.4 eV off on average, and up to 0.9 and 1.2; the surface energy is untested."}, "notes": ["Layers, chains or molecules can stay where the learned potential left them, with forces under the limit, so the outer atoms' moves are unsure.", "The cut breaks no bond between nearest neighbours.", "The slab is bare and stoichiometric. A learned potential (PET-OMat) chose its cut and starting positions, from which r²SCAN+rVV10 relaxed it, with its middle held. A reconstruction may have been missed.", "The remaining notes are on the crystal's structure and ground state.", "The gap in r²SCAN+rVV10 is typically 20 to 30% too narrow, by our tests."], "values": {"surface_energy_J_per_m2": 0.17, "ionisation_energy_eV": 5.14, "electron_affinity_eV": 3.81, "ionisation_energy_hse06_eV": 5.48, "electron_affinity_hse06_eV": 3.44, "gap_at_face_eV": 1.33, "tensile_surface_stress_averaged_over_directions_N_per_m": 0.1, "outer_atoms_move_out_from_slab_middle_A": {"S": 0.01}}, "structure": {"cell": {"a": 7.793, "b": 8.143, "c": 7.886, "alpha": 98.66, "beta": 91.12, "gamma": 94.31}, "sites": [["Nb", "2i", 0.0921, 0.1371, 0.1006], ["Nb", "2i", 0.4133, 0.3958, 0.3591], ["S", "2i", 0.0087, 0.5847, 0.7934], ["S", "2i", 0.0323, 0.8592, 0.1928], ["S", "2i", 0.0916, 0.3104, 0.4102], ["S", "2i", 0.1781, 0.0031, 0.8114], ["S", "2i", 0.2301, 0.4304, 0.084], ["S", "2i", 0.3503, 0.6933, 0.4632], ["S", "2i", 0.3978, 0.0927, 0.2061], ["S", "2i", 0.4258, 0.3343, 0.6635], ["S", "2i", 0.4398, 0.7371, 0.8947]], "relaxed_in": "r²SCAN+rVV10", "starting_structure": "a guess, made by putting other elements into another crystal's structure, and relaxing or resizing it with learned potentials", "slab": {"atoms": 66, "thickness_A": 17.4, "surface_cell": {"a": 7.89, "b": 10.84, "gamma": 82.7}}}, "ground_state": {"method": "r²SCAN+rVV10", "program": "dft", "energy_above_hull_meV_per_atom": 26, "magnetic_order": "none"}, "run_times": {"this_property": ["The learned potential PET-OMat, first guess at the structure, which DFT may not use (22 atoms): 14 s on 4 vCPUs (AMD EPYC).", "The learned potential PET-OMat, screening and relaxations of candidate slabs, 4 runs: from 88 s (at most 128 atoms, 1 face) to 5.8 min (at most 128 atoms, 13 faces) on 16 vCPUs (Intel Xeon), summing to 12 min.", "r²SCAN+rVV10 relaxation in a fixed cell, 6 runs (cell with vacuum): from 29 s (44 atoms, 6 k-points, 7 steps) to 52 s (66 atoms, 4 k-points, 8 steps) on 16 vCPUs (AMD EPYC), summing to 3.9 min.", "r²SCAN+rVV10 single point, 12 runs: from 6 s (22 atoms, 30 k-points) to 29 s (66 atoms, 6 k-points, cell with vacuum) on 16 vCPUs (AMD EPYC), summing to 3.1 min.", "r²SCAN+rVV10 single point with band energies, 4 runs: from 10 s (22 atoms, 36 k-points, bands at 1 k-point) to 49 s (66 atoms, 6 k-points, bands at 17 k-points, cell with vacuum) on 16 vCPUs (AMD EPYC), summing to 2.3 min.", "r²SCAN+rVV10 single point with band energies (22 atoms, 16 k-points, bands at 1 k-point): 18 s on 4 vCPUs (AMD EPYC).", "HSE06 single point with band energies (22 atoms, 36 k-points, bands at 3 k-points): 42 s on 32 vCPUs (Intel Xeon).", "HSE06 single point, 3 runs (44 atoms, 4 k-points, cell with vacuum): 52 to 77 s each on 16 vCPUs (AMD EPYC), summing to 3.2 min.", "Together these used 7.1 vCPU-hours.", "These runs were for 3 cuts of its faces together."]}}